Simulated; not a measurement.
{"formula": "Y3Ru4Ge13", "space_group": "Pm-3n", "property": "Bader charges", "method": {"name": "r²SCAN, with Bader's analysis of the density", "program": "our DFT code", "known_error": "In our tests on over 100 crystals, our DFT code's and VASP's mean charges of an element differed by 0.01 e in the median, and by about 0.3 e at most, in perchlorates, where our DFT code's match a calculation with all the electrons."}, "notes": ["A Bader charge is not an oxidation state: in a salt it's usually smaller, and in an alloy it also counts how the atoms share the space.", "Our own script averages the atoms' charges, and gives any maximum of the density on a bond between two like atoms of a non-metal or metalloid to those atoms.", "Electrons between the atoms, as in an electride, count as an atom's unless the density has a maximum there."], "structure": {"cell": {"a": 8.995}, "sites": [["Y", "6c", 0.25, 0, 0.5], ["Ru", "8e", 0.25, 0.25, 0.25], ["Ge", "2a", 0, 0, 0], ["Ge", "24k", 0, 0.1462, 0.297]], "relaxed_in": "r²SCAN", "starting_structure": "a calculated one from the Materials Project"}, "values": {"mean_charges_e": {"Y": 1.74, "Ru": -0.81, "Ge": -0.15}, "mean_basin_volumes_Å3": {"Y": 15.1, "Ru": 18.4, "Ge": 18.8}}, "ground_state": {"method": "r²SCAN", "program": "our DFT code", "energy_above_hull_meV_per_atom": 62, "magnetic_order": "none"}, "run_times": {"this_property": ["Our DFT code, r²SCAN single point with Bader charges (40 atoms, 128 k-points): 44 s on 16 vCPUs (AMD EPYC)."]}}